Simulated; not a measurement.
{"formula": "K3AgNi2F9", "space_group": "C2/m", "property": "orbital make-up of the electronic states", "method": {"name": "r²SCAN+U (U = 2.4 eV on Ni), with Löwdin's projections of the states", "program": "our DFT code", "known_error": "In our tests on eleven compounds of Cr to Ni, VASP's U, which acts on other orbitals than our DFT code's, gave the d states 1 to 9 points more of the valence edge, in one made the lowest empty state another band's, and moved the d states' centre up by up to 0.4 eV and the anion's p down by up to 0.6 in the five where those were compared, while another choice of orbitals often changes a share by 10 to 60% of itself."}, "notes": ["Our DFT code projects the states on free atoms' orbitals, made orthogonal by Löwdin's method, and our own script averages over energy, so counts and shares are approximate.", "A shell's centre is the mean energy of the middle 80% of its filled states, over all its element's atoms, and its marks are the means around their 10% and 90% points. Its count includes its share of the bonds, so a formally empty shell has one too.", "What a shell has below the lowest energy that is counted, as in the 2s bands of N, O and F, is left out, so its count can be short.", "Energies are from the valence-band top, and states are counted down to −12 eV, or −17 for K 3p. A shell may have gaps between its marks, so its centre is a mean and needn't be a level. Weight in a distant band can pull a mark far out, and the centre too.", "The U lowers the filled states of the shell that it acts on and raises the empty ones, so these figures depend on its size.", "The shares of the highest filled and the lowest empty state are means over any states that are degenerate with them. Those within 0.3 eV can differ, since a flatter band nearby can outweigh that state.", "The rest of the states lies in shells that aren't named, such as most elements' outer s, or in no orbital, as between the atoms. Most metals' empty p shells aren't projected on, so their neighbours' counts and shares take in part of that weight.", "The remaining notes are on the crystal's structure and ground state.", "r²SCAN+U can choose the wrong magnetic order, or give one to a crystal that really has none."], "caution": "The crystal's structure or ground state is in some doubt; see the notes after the results.", "structure": {"cell": {"a": 10.157, "b": 5.735, "c": 7.197, "beta": 92.58}, "sites": [["K", "2a", 0, 0, 0], ["K", "4i", 0.3283, 0, 0.672], ["Ag", "2c", 0, 0, 0.5], ["Ni", "4i", 0.3382, 0, 0.1554], ["F", "2b", 0, 0.5, 0], ["F", "4e", 0.25, 0.25, 0], ["F", "4i", 0.1931, 0, 0.3229], ["F", "8j", 0.0732, 0.2575, 0.6872]], "relaxed_in": "r²SCAN+U (U = 2.4 eV on Ni)", "starting_structure": "a calculated one from the Alexandria database"}, "values": {"filled_shells": {"K 3p": {"electrons_per_atom": 6.0, "centre_eV": -11.33, "lower_mark_eV": -11.4, "upper_mark_eV": -11.2}, "Ag 4d": {"electrons_per_atom": 9.4, "centre_eV": -2.44, "lower_mark_eV": -5.1, "upper_mark_eV": -0.6}, "Ni 3d": {"electrons_per_atom": 8.1, "centre_eV": -2.15, "lower_mark_eV": -5.0, "upper_mark_eV": -0.7}, "F 2p": {"electrons_per_atom": 5.7, "centre_eV": -3.2, "lower_mark_eV": -5.2, "upper_mark_eV": -1.4}}, "shares_within_0.3_eV_of_the_valence_band_top_percent": {"F 2p": 41, "Ag 4d": 40, "Ni 3d": 16, "the rest": 3}, "shares_within_0.3_eV_of_the_conduction_band_bottom_percent": {"Ag 4d": 55, "F 2p": 36, "Ni 3d": 6, "the rest": 4}, "shares_of_the_highest_filled_state_percent": {"F 2p": 44, "Ag 4d": 34, "Ni 3d": 19, "the rest": 3}, "shares_of_the_lowest_empty_state_percent": {"Ag 4d": 61, "F 2p": 31, "Ni 3d": 3, "the rest": 5}}, "ground_state": {"method": "r²SCAN+U", "program": "our DFT code", "energy_above_hull_meV_per_atom": 15, "magnetic_order": "antiferromagnetic"}, "notes_on_the_results": {"notes": ["The highest energy at which K 3p holds most of the states is −11.15 eV, and the next band begins 4.75 eV above that.", "The remaining notes are on the crystal's structure and ground state.", "The crystal's relaxation began in space group P-3m1 with 15 atoms in the primitive cell, and didn't keep that symmetry.", "Against the structure on which the magnetic orders were first compared, the lowest one's relaxation strains the crystal by up to 3.0% and shifts atoms by up to 0.18 Å.", "The crystal has moments on Ag, which has no U, and in our tests on such compounds the gap in r²SCAN+U was typically a third of HSE06's."]}, "run_times": {"this_property": ["Our DFT code, r²SCAN+U single point with density of states (30 atoms, 60 k-points, 480-point k-mesh for the density of states, spin-polarised): 4.6 min on 16 vCPUs (Intel Xeon)."]}}